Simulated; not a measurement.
{"formula": "Ca5Mg4Rh4", "space_group": "I4/m", "property": "electric field gradients and quadrupole couplings", "method": {"name": "r²SCAN", "program": "dft", "known_error": "In our tests on 74 crystals, 83 quadrupole couplings of various elements lay typically 10% from the measured ones, and within 25% four times in five, though small ones can be far off."}, "notes": ["The gradients are for atoms at rest. Vzz is the tensor's principal value of largest size. A coupling is the size of eQVzz/h, for the isotope's tabulated quadrupole moment Q (Stone, IAEA, INDC(NDS)-0833, 2021). A site's number counts its element's sites in the structure's order."], "caution": "Some of these results are doubtful; see the notes after them.", "values": {"sites": {"Ca1": {"Vzz_1e21_V_per_m2": 3.64, "asymmetry": 0.0, "isotope": "43Ca", "quadrupole_coupling_size_MHz": 3.59, "highest_NQR_line_MHz": 0.77}, "Ca2": {"Vzz_1e21_V_per_m2": 1.36, "asymmetry": 0.82, "isotope": "43Ca", "quadrupole_coupling_size_MHz": 1.35, "highest_NQR_line_MHz": 0.268}, "Mg": {"Vzz_1e21_V_per_m2": 1.65, "asymmetry": 0.35, "Vzz_axis": "at right angles to c", "isotope": "25Mg", "quadrupole_coupling_size_MHz": 7.95, "highest_NQR_line_MHz": 2.33}, "Rh": {"Vzz_1e21_V_per_m2": 1.4, "asymmetry": 0.1}}}, "structure": {"cell": {"a": 11.67, "c": 4.235}, "sites": [["Ca", "2a", 0, 0, 0], ["Ca", "8h", 0.2931, 0.3676, 0], ["Mg", "8h", 0.1109, 0.5806, 0], ["Rh", "8h", 0.0533, 0.2533, 0]], "relaxed_in": "r²SCAN", "starting_structure": "a calculated one from the Alexandria database"}, "ground_state": {"method": "r²SCAN", "program": "dft", "energy_above_hull_meV_per_atom": 39, "magnetic_order": "none"}, "notes_on_the_results": {"notes": ["At Ca1, Ca2 and Rh, a coarser mesh of k-points may change the gradient by up to a quarter, or by 0.04 × 10²¹ V/m² where it is small.", "Where the asymmetry is near 1, Vzz's sign and axis say little."]}, "run_times": {"this_property": ["r²SCAN single point with electric field gradients, 2 runs (13 atoms): 8 s (324 k-points) and 13 s (648 k-points) on 16 vCPUs (AMD EPYC)."]}}